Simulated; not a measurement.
{"formula": "Rb2Li14Pb3O14", "space_group": "Immm", "property": "Seebeck coefficient against doping and temperature", "of": {"carriers": "holes"}, "method": {"name": "Boltzmann equation at a constant relaxation time, on HSE06's bands with spin–orbit coupling, as our own script fitted them to its levels and r²SCAN's", "program": "The DFT code and BoltzTraP2 26.3.1", "known_error": "In our only tests with gaps over 1 eV in r²SCAN, on three oxides and TiCoSb, whose gaps reach 2.2 eV, it fell short of all 14 measured coefficients, typically by a third."}, "notes": ["BoltzTraP2 interpolated the bands from 154 k-points that symmetry leaves distinct, and misses further points near the edges by about 4 meV.", "Each mass is that of one parabolic band with as many holes and the same conductivity or Seebeck coefficient.", "The values without an axis are for grains of all orientations side by side.", "While one sign of carrier conducts, the coefficient depends on how the relaxation time changes with energy, and not on its length. The second set of values has scattering in proportion to the density of states, which in doped crystals missed measurements by more, nearly always falling short, and sometimes had the wrong sign.", "Doping only moves the Fermi level in the static crystal's bands, which is crude at 10²¹ per cm³. Phonon drag and polarons are left out, and whether the crystal can be so doped or so heated isn't calculated.", "The remaining notes are on the crystal's structure and ground state.", "The gap in r²SCAN is typically 20 to 30% too narrow, by our tests."], "caution": "Some of these results are doubtful; see the notes after them.", "structure": {"cell": {"a": 7.27, "b": 7.958, "c": 12.837}, "sites": [["Rb", "4e", 0.2671, 0, 0], ["Li", "4g", 0, 0.3421, 0], ["Li", "8l", 0, 0.3547, 0.2688], ["Li", "16o", 0.2273, 0.344, 0.1345], ["Pb", "2c", 0.5, 0.5, 0], ["Pb", "4i", 0, 0, 0.228], ["O", "4f", 0.2048, 0.5, 0], ["O", "8l", 0, 0.187, 0.3728], ["O", "8l", 0, 0.2184, 0.1289], ["O", "8m", 0.2915, 0, 0.2497]], "relaxed_in": "r²SCAN", "starting_structure": "a calculated one from the Materials Project"}, "values": {"net_doping_per_cm3": [1e+18, 1e+19, 1e+20, 1e+21], "seebeck_coefficient_microvolt_per_K": {"300 K": [708, 510, 314, 129], "600 K": [783, 585, 387, 193], "900 K": [823, 625, 426, 230]}, "seebeck_coefficient_with_scattering_by_density_of_states_microvolt_per_K": {"300 K": [658, 461, 270, 102], "600 K": [740, 541, 344, 150], "900 K": [780, 581, 383, 186]}, "seebeck_coefficient_by_axis_microvolt_per_K": {"a": {"300 K": [721, 523, 326, 136], "600 K": [786, 587, 389, 192], "900 K": [818, 620, 422, 223]}, "b": {"300 K": [680, 482, 286, 116], "600 K": [791, 593, 396, 214], "900 K": [849, 651, 454, 261]}, "c": {"300 K": [679, 480, 284, 103], "600 K": [768, 570, 372, 186], "900 K": [829, 631, 433, 242]}}, "conductivity_over_relaxation_time_1e18_per_ohm_m_s": {"300 K": [0.01, 0.1, 1.0, 9.5], "600 K": [0.0086, 0.086, 0.86, 8.1], "900 K": [0.0069, 0.069, 0.68, 6.4]}, "conductivity_over_relaxation_time_by_axis_1e18_per_ohm_m_s": {"a": {"300 K": [0.022, 0.22, 2.2, 22], "600 K": [0.019, 0.19, 1.9, 18], "900 K": [0.015, 0.15, 1.5, 14]}, "b": {"300 K": [0.0032, 0.032, 0.3, 2.3], "600 K": [0.0024, 0.023, 0.23, 2.2], "900 K": [0.002, 0.02, 0.2, 2.0]}, "c": {"300 K": [0.0063, 0.063, 0.61, 4.6], "600 K": [0.0043, 0.042, 0.42, 3.7], "900 K": [0.0033, 0.033, 0.33, 3.0]}}, "fermi_level_below_the_valence_band_top_eV": {"300 K": [-0.15, -0.09, -0.03, 0.05], "600 K": [-0.36, -0.24, -0.12, 0.02], "900 K": [-0.59, -0.41, -0.23, -0.04]}, "conductivity_mass_in_electron_masses": {"300 K": [2.7, 2.7, 2.7, 3.0], "600 K": [3.3, 3.3, 3.3, 3.5], "900 K": [4.1, 4.1, 4.1, 4.4]}, "seebeck_mass_in_electron_masses": {"300 K": [5.3, 5.3, 5.3, 5.0], "600 K": [4.7, 4.7, 4.7, 4.5], "900 K": [4.3, 4.3, 4.3, 4.1]}, "highest_power_factor_over_relaxation_time_1e10_W_per_m_K2_s": {"300 K": 16, "600 K": 30, "900 K": 34}, "doping_at_that_power_factor_per_cm3": {"300 K": 6e+20, "600 K": 1e+21, "900 K": 1e+21}, "seebeck_coefficient_at_that_power_factor_microvolt_per_K": {"300 K": 163, "600 K": 193, "900 K": 230}, "gap_of_these_bands_eV": 3.44}, "ground_state": {"method": "r²SCAN", "program": "dft", "energy_above_hull_meV_per_atom": 0, "magnetic_order": "none"}, "notes_on_the_results": {"notes": ["The bands are r²SCAN's, corrected by a fit to HSE06's own levels at 48 k-points. Near the edges the fit misses a point that is left out of it by about 18 meV, on average.", "The bands have a gap of 3.44 eV, against a gap of 2.59 eV in r²SCAN with spin–orbit coupling.", "Within 0.3 eV of their top, the valence bands have maxima at the zone-boundary point k = (0.5, 0.5, 0.5) (2 valleys), at a point near k = (0.6, 0, 0) (2 valleys, 0.01 eV lower), at the zone-boundary point k = (0.5, 0, 0.5) (2 valleys, 0.10 eV lower), at the zone-boundary point k = (0.5, 0, 0.5) (2 valleys, 0.20 eV lower) and further off at other points. Here k is in the reciprocal axes of the conventional cell. Near the valence band's top the fit misses one of HSE06's own levels by 83 meV, so a valley there may be only the fit's, and the holes' masses and coefficients may be well off. Valleys with a barrier of under 15 meV between them count as one.", "The highest power factor is sought among the dopings of 10¹⁷ to 10²¹ per cm³ that give the coefficient the carriers' own sign, and leave the Fermi level within 0.5 eV of the gap. At 600 and 900 K it is still rising at one of those limits."]}, "run_times": {"this_property": ["r²SCAN+SOC single point with band energies, 7 runs (33 atoms, 32 k-points): from 23 s (bands at 6 k-points) to 45 s (bands at 57 k-points) on 16 vCPUs (Intel Xeon), summing to 4.2 min.", "Gaussian-process model of a hybrid's correction to the bands, 4 runs: 1 to 2 s each on 4 vCPUs (Intel Xeon), summing to 6 s.", "HSE06+SOC single point with band energies, 6 runs (33 atoms, 16 k-points, light settings): from 1.7 min (bands at 6 k-points) to 4.2 min (bands at 9 k-points) on 32 vCPUs (Intel Xeon), summing to 14 min.", "BoltzTraP2, band interpolation and Boltzmann transport (33 atoms, 23 bands, 154 irreducible k-points): 5 s on 4 vCPUs (Intel Xeon).", "BoltzTraP2, band interpolation and search for valleys (33 atoms, 23 bands, 154 irreducible k-points): 2 s on 4 vCPUs (Intel Xeon).", "Together these used 8.7 vCPU-hours."]}}